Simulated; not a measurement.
{"formula": "La2Pd3Au", "space_group": "Fmmm", "property": "electric field gradients and quadrupole couplings", "method": {"name": "r²SCAN", "program": "our DFT code", "known_error": "These runs use's own PAW data, which differ from the ground state's."}, "notes": ["The gradients are for atoms at rest. Vzz is the tensor's principal value of largest size. A coupling is the size of eQVzz/h, for the isotope's tabulated quadrupole moment Q (Stone, IAEA, INDC(NDS)-0833, 2021). A site's number counts its element's sites in the structure's order.", "Spin–orbit coupling is left out, which can move the gradients at and beside Au. In our tests it moved some heavy elements' by next to nothing, and Bi's in Bi₂Se₃ by over half."], "caution": "Some of these results are doubtful; see the notes after them.", "structure": {"cell": {"a": 7.588, "b": 9.654, "c": 15.129}, "sites": [["La", "8f", 0.25, 0.25, 0.25], ["La", "8g", 0.248, 0, 0], ["Pd", "8i", 0, 0, 0.1535], ["Pd", "16m", 0, 0.2466, 0.4122], ["Au", "8i", 0, 0, 0.3303]], "relaxed_in": "r²SCAN", "starting_structure": "a calculated one from the Alexandria database"}, "values": {"sites": {"La1": {"Vzz_1e21_V_per_m2": -3.47, "asymmetry": 0.29, "isotope": "139La", "quadrupole_coupling_size_MHz": 17.3, "highest_NQR_line_MHz": 3.68}, "La2": {"Vzz_1e21_V_per_m2": 2.13, "asymmetry": 0.91, "isotope": "139La", "quadrupole_coupling_size_MHz": 10.6, "highest_NQR_line_MHz": 2.07}, "Pd1": {"Vzz_1e21_V_per_m2": -10.2, "asymmetry": 0.91, "isotope": "105Pd", "quadrupole_coupling_size_MHz": 163, "highest_NQR_line_MHz": 43.9}, "Pd2": {"Vzz_1e21_V_per_m2": 8.14, "asymmetry": 0.75, "isotope": "105Pd", "quadrupole_coupling_size_MHz": 130, "highest_NQR_line_MHz": 35.8}, "Au": {"Vzz_1e21_V_per_m2": 30.1, "asymmetry": 0.4, "Vzz_axis": "along a", "isotope": "197Au", "quadrupole_coupling_size_MHz": 398, "highest_NQR_line_MHz": 204}}}, "ground_state": {"method": "r²SCAN", "program": "our DFT code", "energy_above_hull_meV_per_atom": 63, "magnetic_order": "none"}, "notes_on_the_results": {"notes": ["By Löwdin's projections in our DFT code, Au's d orbitals hold 9.65 electrons, and dxy + dx²−y² − (dxz + dyz)/2 − dz² is −0.02, with z along the axis of Vzz. These counts move charge from anions to cations, so they compare only between sites with like neighbours, and to about 0.03 electron. A positive imbalance makes Vzz more positive, but uneven p orbitals, which aren't counted, often outweigh it.", "The gradient at Pd1 and Pd2 is what is left of large parts that cancel. In our repeats of gradients over 0.3 × 10²¹ V/m² that passed our other checks, our DFT code's and VASP's sizes differed by over a quarter at 3 of 36 sites of Pd.", "The gradient at Au is less sure than the known error says. Those of linear gold(I) were 11 to 38% too small, and those of square-planar gold(III) up to 1.9 mm/s off, most of all where the measured one is near zero.", "At La1, La2, Pd1 and Pd2, a coarser mesh of k-points may change the gradient by up to a quarter, or by 0.04 × 10²¹ V/m² where it is small.", "Where the asymmetry is near 1, Vzz's sign and axis say little.", "The remaining notes are on the crystal's structure and ground state.", "Another structure of this formula, one from Alexandria in space group Pnma, lies 13 meV per atom below the crystal."]}, "run_times": {"this_property": ["Our DFT code, r²SCAN single point with electric field gradients (12 atoms, 720 k-points): 3.2 min on 4 vCPUs (Intel Xeon).", "Our DFT code, r²SCAN single point with electric field gradients on a coarser k-mesh as a check (12 atoms, 320 k-points): 70 s on 4 vCPUs (Intel Xeon).", "Our DFT code, r²SCAN single point (12 atoms, 320 k-points): 10 s on 16 vCPUs (AMD EPYC).", "Together these used 20 vCPU-minutes."]}}